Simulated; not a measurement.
{"formula": "LiYI4", "space_group": "P2/m", "property": "refractive index and optical absorption", "method": {"name": "r²SCAN+rVV10 by independent particles, moved to HSE06's gap, without excitons, local fields, phonons or spin–orbit coupling", "program": "dft", "known_error": "In our tests on 54 crystals with direct gaps over 1.2 eV, it missed the refractive index measured below the gap by 3% on average, while Abbe numbers were about a quarter too high, and absorption near the edge was often only half the measured."}, "notes": ["Local fields would lower the index and the absorption most for light polarised perpendicular to its layers. In our tests on four layered semiconductors, that index less the one within the layers was 0.2 to 0.6 too high, so a large birefringence may be half the real one, and a small one many times too small or of the wrong sign. If p, d or f levels of I form a band edge, spin–orbit coupling mixes them, which can brighten a weak or forbidden transition, though not one that parity forbids, and can shrink the spread between polarisations.", "The onsets share the error of HSE06's gap. In our tests on 150 semiconductors to which it gave 1 to 4 eV, HSE06 missed the measured gap by 0.3 eV on average, and was up to about 1 eV too narrow in ionic ones.", "The remaining notes are on the crystal's structure and ground state.", "The gap of a halide in r²SCAN+rVV10 is typically 25 to 35% too narrow, by our tests.", "With spin–orbit coupling a gap in r²SCAN+rVV10 is usually too narrow, so it needn't be nearer the real one than the gap without."], "caution": "Some of these results are doubtful; see the notes after them.", "values": {"refractive_index_at_long_wavelengths": 2.06, "electronic_permittivity": 4.26, "refractive_index_at_589_nm": 2.15, "refractive_index_at_589_nm_by_polarisation": {"at 45° from c": 2.1, "along b": 2.15, "at 26° from a": 2.19}, "birefringence_at_long_wavelengths": 0.069, "birefringence_at_589_nm": 0.088, "abbe_number": 17, "onset_of_direct_absorption_at_1_per_μm_eV": 4.01, "onset_above_band_gap_eV": 0.99, "onset_of_direct_absorption_at_10_per_μm_eV": 4.23, "direct_absorption_at_589_nm_per_μm": 0, "efficiency_of_an_ideal_solar_cell_0.5_μm_thick_by_direct_absorption_percent": 1.4}, "structure": {"cell": {"a": 7.384, "b": 4.311, "c": 7.351, "beta": 108.86}, "sites": [["Li", "1a", 0, 0, 0], ["Y", "1e", 0.5, 0.5, 0], ["I", "2m", 0.2533, 0, 0.7424], ["I", "2n", 0.2414, 0.5, 0.2382]], "relaxed_in": "r²SCAN+rVV10", "starting_structure": "a calculated one from the Alexandria database"}, "ground_state": {"method": "r²SCAN+rVV10", "program": "dft", "energy_above_hull_meV_per_atom": 10, "magnetic_order": "none"}, "notes_on_the_results": {"notes": ["Every transition is moved up by 0.58 eV, which makes the least direct gap 3.01 eV, as in HSE06. That is also its band gap.", "The transition across r²SCAN+rVV10's least direct gap, at Γ, is weak: its Kane energy 2|p|²/m is 0.03 eV, as a mean over polarisations. The first transition at that point whose mean Kane energy is 1 eV or more lies 1.28 eV higher.", "Direct absorption that is under 1 per μm, but can still matter in a thick piece, begins at the least direct gap of 3.01 eV.", "Some polarisation reaches 1 per μm at 3.21 eV, but from 3.72 to 3.97 eV none does, and only at 4.12 eV do they all. The first polarisation lies along b and the last along b, 0° apart. In between, the strongest absorption falls back to 0.51 per μm, at 3.86 eV.", "Up to 10 eV, the mean ε₂, smoothed by 0.1 eV, has peaks of 6.1 at 4.7 eV, 7.2 at 7.6 eV and 6.3 at 8.7 eV.", "Sunlight (AM1.5G) offers 1.8 mA/cm² above the band gap of 3.01 eV, of which a film 500 nm thick on a mirror, with no reflection at its front, absorbs 0.6. With only the radiative loss of a perfect absorber with that gap, a film's efficiency would be 1.4%.", "Spin–orbit coupling, which is left out, narrows the least direct gap by 0.33 eV, and may move the onsets by as much. The Abbe number would be lower, with the edge so near to blue light. A solar cell's efficiency could be far from this one.", "A weaker band lies below the main absorption, and the onset at 1 per μm may be either's."]}, "run_times": {"this_property": ["HSE06 single point with band energies (6 atoms, 48 k-points, bands at 6 k-points): 14 s on 16 vCPUs (AMD EPYC).", "r²SCAN+rVV10 single point with independent-particle optics (6 atoms, 80 k-points, 84 bands, k·p interpolation between the k-points): 36 s on 4 vCPUs (AMD EPYC).", "r²SCAN+rVV10 single point with independent-particle optics (6 atoms, 80 k-points, 1 k-point for the optics, 19 empty bands): 19 s on 4 vCPUs (AMD EPYC).", "Together these used 7.4 vCPU-minutes."]}}